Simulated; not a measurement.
{"formula": "MoO2", "space_group": "P4_2/mnm", "property": "phonon-limited electrical resistivity", "method": {"name": "An attempt at harmonic phonons and their coupling to each spin's electrons by linear response in PBEsol, without spin–orbit coupling", "program": "dft", "known_error": "It leaves out magnons and disorder of the spins, and in our tests it gave 0.24 to 0.79 times the measured resistivities of seven magnets that are ordered at 300 K, and Fe's current a polarisation of 21%, against 77% measured in a film (arXiv:2412.20531)."}, "notes": ["It's in PBEsol since the DFT code's linear response in r²SCAN doesn't take magnets.", "The remaining notes are on the crystal's structure and ground state.", "A real form can lie above another if it is made at high pressure or temperature. DFT can also misrank two forms, as r²SCAN puts rutile above anatase, and hcp Co above bcc.", "Without a U, r²SCAN can turn an insulating oxide or halide with moments into a metal.", "r²SCAN can give a metal moments that are too large, or that the real one lacks, and can choose the wrong order."], "caution": "The crystal's structure or ground state is in some doubt; see the notes after the results.", "values": {"resistivity_300K_microohm_cm": null}, "structure": {"cell": {"a": 4.895, "c": 2.764}, "sites": [["Mo", "2a", 0, 0, 0], ["O", "4f", 0.2841, 0.2841, 0]], "relaxed_in": "r²SCAN", "starting_structure": "a calculated one from the Materials Project"}, "ground_state": {"method": "r²SCAN", "program": "dft", "energy_above_hull_meV_per_atom": 68, "magnetic_order": "antiferromagnetic"}, "notes_on_the_results": {"notes": ["No value is given. PBEsol loses its moments, so the response would be of another state than the ground state's. Either state may be the real one.", "The remaining notes are on the crystal's structure and ground state.", "The crystal's relaxation moved far from the starting structure.", "The crystal lies 68 meV per atom above another structure of this formula, one from the Materials Project in space group P2_1/c."]}, "run_times": {"this_property": ["PBEsol single point (12 atoms, 64 k-points, spin-polarised): 5 s on 4 vCPUs (Intel Xeon).", "PBEsol single point (12 atoms, 720 k-points, spin-polarised): 9 s on 16 vCPUs (AMD EPYC).", "PBEsol relaxation, 2 runs (12 atoms): 12 s (288 k-points, 8 steps) and 12 s (720 k-points, 4 steps) on 16 vCPUs (AMD EPYC).", "Together these used 9.1 vCPU-minutes."]}}